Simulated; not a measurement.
{"formula": "ZnIn2SnP4", "space_group": "I-42m", "property": "Seebeck coefficient against doping and temperature", "of": {"carriers": "electrons"}, "method": {"name": "Boltzmann equation at a constant relaxation time, on HSE06's bands with spin–orbit coupling, as our own script fitted them to its levels and r²SCAN's", "program": "The DFT code and BoltzTraP2 26.3.1"}, "notes": ["BoltzTraP2 interpolated the bands from 212 k-points that symmetry leaves distinct, and misses further points near the edges by about 2 meV.", "Each mass is that of one parabolic band with as many electrons and the same conductivity or Seebeck coefficient.", "The values without an axis are for grains of all orientations side by side.", "While one sign of carrier conducts, the coefficient depends on how the relaxation time changes with energy, and not on its length. The second set of values has scattering in proportion to the density of states, which in doped crystals missed measurements by more, nearly always falling short, and sometimes had the wrong sign.", "Doping only moves the Fermi level in the static crystal's bands, which is crude at 10²¹ per cm³. Phonon drag and polarons are left out, and whether the crystal can be so doped or so heated isn't calculated."], "caution": "Some of these results are doubtful; see the notes after them.", "values": {"net_doping_per_cm3": [1e+18, 1e+19, 1e+20, 1e+21], "seebeck_coefficient_microvolt_per_K": {"300 K": [-206, -69, -49, null], "600 K": [-301, -138, -93, null], "900 K": [-386, -215, -138, null]}, "seebeck_coefficient_with_scattering_by_density_of_states_microvolt_per_K": {"300 K": [-156, -33, 16, null], "600 K": [-236, -69, 32, null], "900 K": [-292, -110, 18, null]}, "seebeck_coefficient_by_axis_microvolt_per_K": {"a": {"300 K": [-206, -69, -51, null], "600 K": [-302, -138, -96, null], "900 K": [-388, -218, -144, null]}, "c": {"300 K": [-206, -68, -45, null], "600 K": [-300, -136, -84, null], "900 K": [-381, -207, -122, null]}}, "conductivity_over_relaxation_time_1e18_per_ohm_m_s": {"300 K": [0.26, 2.2, 13, null], "600 K": [0.23, 2.0, 12, null], "900 K": [0.19, 1.7, 11, null]}, "conductivity_over_relaxation_time_by_axis_1e18_per_ohm_m_s": {"a": {"300 K": [0.26, 2.3, 14, null], "600 K": [0.23, 2.1, 13, null], "900 K": [0.2, 1.8, 12, null]}, "c": {"300 K": [0.24, 2.1, 12, null], "600 K": [0.21, 1.9, 11, null], "900 K": [0.18, 1.6, 9.7, null]}}, "undoped_seebeck_coefficient_microvolt_per_K": {"900 K": -443}, "undoped_seebeck_coefficient_with_scattering_by_density_of_states_microvolt_per_K": {"900 K": -784}, "undoped_seebeck_coefficient_by_axis_microvolt_per_K": {"a": {"900 K": -454}, "c": {"900 K": -420}}, "undoped_conductivity_over_relaxation_time_1e18_per_ohm_m_s": {"900 K": 0.00065}, "undoped_conductivity_over_relaxation_time_by_axis_1e18_per_ohm_m_s": {"a": {"900 K": 0.00067}, "c": {"900 K": 0.00061}}, "undoped_carriers_of_each_sign_per_cm3": {"900 K": 2600000000000000.0}, "fermi_level_above_the_conduction_band_bottom_eV": {"300 K": [0.02, 0.15, 0.41, null], "600 K": [-0.04, 0.12, 0.39, null], "900 K": [-0.13, 0.07, 0.35, null]}, "conductivity_mass_in_electron_masses": {"300 K": [0.11, 0.13, 0.22, null], "600 K": [0.12, 0.14, 0.23, null], "900 K": [0.15, 0.16, 0.25, null]}, "seebeck_mass_in_electron_masses": {"300 K": [0.1, 0.11, 0.35, null], "600 K": [0.11, 0.13, 0.35, null], "900 K": [0.14, 0.17, 0.39, null]}, "highest_power_factor_over_relaxation_time_1e10_W_per_m_K2_s": {"300 K": 3.7, "600 K": 15, "900 K": 35}, "doping_at_that_power_factor_per_cm3": {"300 K": 2e+20, "600 K": 2e+20, "900 K": 3e+20}, "seebeck_coefficient_at_that_power_factor_microvolt_per_K": {"300 K": -41, "600 K": -79, "900 K": -115}, "with_a_coefficient_of_at_least_100_microvolt_per_K": {"highest_power_factor_over_relaxation_time_1e10_W_per_m_K2_s": {"300 K": 1.2, "600 K": 5.4}, "doping_at_that_power_factor_per_cm3": {"300 K": 3e+18, "600 K": 3e+19}, "seebeck_coefficient_at_that_power_factor_microvolt_per_K": {"300 K": -136, "600 K": -100}}, "gap_of_these_bands_eV": 1.44}, "structure": {"cell": {"a": 5.775, "c": 11.587}, "sites": [["Zn", "2a", 0, 0, 0], ["In", "4d", 0, 0.5, 0.25], ["Sn", "2b", 0, 0, 0.5], ["P", "8i", 0.2401, 0.2401, 0.1189]], "relaxed_in": "r²SCAN", "starting_structure": "a calculated one, made by putting other elements into a structure from the Materials Project or the Crystallography Open Database and relaxing it with the learned potential PET-OMat"}, "ground_state": {"method": "r²SCAN", "program": "dft", "energy_above_hull_meV_per_atom": 8, "magnetic_order": "none"}, "notes_on_the_results": {"notes": ["The bands are r²SCAN's, corrected by a fit to HSE06's own levels at 46 k-points. Near the edges the fit misses a point that is left out of it by about 3 meV, on average.", "The bands have a gap of 1.44 eV, against a gap of 1.05 eV in r²SCAN with spin–orbit coupling.", "Within 0.3 eV of their bottom, the conduction bands have minima at Γ (one valley).", "The undoped values hang on the gap, and the coefficient above all on the assumption that electrons and holes have the same relaxation time. At 900 K they hold only for a perfect crystal, since a real one's defects can outnumber so few carriers. At 900 K the coefficient can be tens of μV/K off, since the sums count no state over 18 kT from the Fermi level. At 300 and 600 K the gap is too wide for the sums to give them.", "A null Seebeck coefficient at one doping is where the Fermi level would lie over 0.5 eV beyond the gap, which wasn't calculated.", "The highest power factor is sought among the dopings of 10¹⁷ to 10²¹ per cm³ that give the coefficient the carriers' own sign, and leave the Fermi level within 0.5 eV of the gap. At 300, 600 and 900 K it is still rising at one of those limits. At 300 and 600 K its coefficient is under 100 μV/K in size, so the carriers' own conduction of heat would leave a poor thermoelectric.", "The remaining notes are on the crystal's structure and ground state.", "At its size, the gap in r²SCAN is typically 20 to 40% too narrow, by our tests, and can be under half the real one."], "on_the_method": {"known_error": "In our only tests with gaps over 1 eV in r²SCAN, on three oxides and TiCoSb, whose gaps reach 2.2 eV, it fell short of all 14 measured coefficients, typically by a third."}}, "run_times": {"this_property": ["r²SCAN+SOC single point with band energies, 4 runs (8 atoms, 75 k-points): from 12 s (bands at 27 k-points) to 26 s (bands at 110 k-points) on 16 vCPUs (AMD EPYC), summing to 75 s.", "r²SCAN+SOC single point with band energies, 2 runs (8 atoms, 75 k-points): 20 s (bands at 4 k-points) and 21 s (bands at 8 k-points) on 4 vCPUs (AMD EPYC).", "Gaussian-process model of a hybrid's correction to the bands, 3 runs: 2 s each on 4 vCPUs (AMD EPYC), summing to 6 s.", "HSE06+SOC single point with band energies, 2 runs (8 atoms, 32 k-points, light settings): 3.0 min (bands at 17 k-points) and 3.1 min (bands at 21 k-points) on 16 vCPUs (AMD EPYC).", "BoltzTraP2, band interpolation and Boltzmann transport (8 atoms, 14 bands, 212 irreducible k-points): 12 s on 4 vCPUs (AMD EPYC).", "BoltzTraP2, band interpolation and search for valleys (8 atoms, 14 bands, 212 irreducible k-points): 11 s on 4 vCPUs (AMD EPYC).", "Together these used 2.0 vCPU-hours."]}}